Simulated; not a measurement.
{"fragment": "CH3CHCH2", "formula": "C3H6", "face": "NiSi₂(111)", "about": "Part of a network of reactions for the thermal atomic layer deposition of NiSi2 on itself. The slab was cut from the crystal at rev-vdW-DF2's lattice (a = 5.437 Å), and is 10.9 Å thick, with its lowest 50% of atoms held and Si outermost. In rev-vdW-DF2 it had the lowest surface energy of 18 endings of 9 low-index faces that aren't polar, each in its smallest cell, at chemical potentials midway between those of the film's equilibria with its two neighbouring solids. In rev-vdW-DF2's tests of this slab with Cl, CO and an adatom, a finer k-mesh than the energies' moved an energy of adsorption by up to 0.02 eV (2.5%), a wider cell (where the site was the same) by 0.009 eV (1.1%), and more held layers by 0.01 eV (1.2%), where the percentages are of those energies' mean size.", "method": "Plane-wave PAW DFT. rev-vdW-DF2 made the structures and vibrations, from starts that learned potentials proposed, and r²SCAN+rVV10, optB88-vdW and RPBE are single points on those structures. optB88-vdW is close kin to rev-vdW-DF2, so their agreement shows little, and RPBE has no dispersion, so it binds large fragments too weakly. A star marks what is adsorbed. Each fragment is alone in its cell on a clean face, where a film that grows is crowded and rough. Energies are electronic, with no zero-point energy unless they say so. The slab is Ni36Si72, with its lowest 54 atoms held, in a cell of 1.15 nm² by 27.5 Å, with a dipole correction. Its k-mesh is 2×2 shifted for structures and 3×3 shifted for energies, which are extrapolated from a Gaussian smearing of 0.2 eV. Each energy had a search for lower electronic states. rev-vdW-DF2's also tested for a magnet, and the other methods have spin only where it found one. Free molecules and solids were relaxed in rev-vdW-DF2 too, in cells and meshes of their own, and each method has one cutoff for them and the slab. Atoms count as bonded within 1.22 times the sum of their covalent radii plus 0.1 Å, and hollows of different stacking aren't told apart. Wavenumbers are with the slab held still, so by the reduced mass the stretch of a bond to one of its atoms is too low, by up to about half where that atom is much the lighter.", "search": "The learned potential PET-MAD relaxed 112 starts, which were made by docking it at random sites. It then tried 64 changes to the lowest. Another learned potential relaxed 144 more starts. DFT relaxed 2 of the proposed structures.", "known_errors": ["Against 9 binding energies of H, O and small molecules on Ru, Rh and Ir, derived from measurements, the mean absolute error was 0.33 eV (29% of the mean size) in rev-vdW-DF2, 0.49 (43%) in r²SCAN+rVV10, 0.33 (29%) in optB88-vdW and 0.29 (25%) in RPBE. In rev-vdW-DF2, all of them were too strong. RPBE's error is mostly that of NH₃ and two alkanes, which it binds too weakly or not at all. In rev-vdW-DF2, 7 differences between them of over 0.2 eV (0.61 on average) were 25% off, and 100% had the right sign. So rev-vdW-DF2 missed our pass mark (0.2 eV and 25%, with differences under 50% off and 85% right in sign). Trends between faces are barely tested. No measured case had a halogen, a precursor or a large ligand, or was on Mo or a compound.", "A random 75 early fragments were searched again, about three times as hard and from another seed. In rev-vdW-DF2 that found a state over 0.1 eV lower (3% of a mean formation energy) in 6 of them, by at most 0.8 eV. The larger ones among them had had about 50 to 65 starts on PET-MAD, where later ones have 112."], "adsorption_energy_eV": {"reaction": "CH3CHCH2(g) → CH3CHCH2*", "rev-vdW-DF2": -1.07, "r²SCAN+rVV10": -1.23, "optB88-vdW": -1.1, "RPBE": -0.33, "range": "0.90 eV, 97% of their mean size (0.16 eV without RPBE)", "signs": "agree"}, "formation_energy_eV": {"reaction": "3 CH4(g) → CH3CHCH2* + 3 H2(g)", "rev-vdW-DF2": 1.76, "r²SCAN+rVV10": 1.94, "optB88-vdW": 1.7, "RPBE": 2.71, "range": "1.01 eV, 50% of their mean size (0.24 eV without RPBE)", "signs": "agree"}, "desorption": {"about": "Whole, by detailed balance with an ideal gas, assuming that every collision sticks with no barrier, on 15 sites a nm². It may react sooner. The adsorbate's atoms vibrate harmonically on a rigid slab, with imaginary modes and those under 50 cm⁻¹ raised to that, which understates the entropy of what is loosely bound.", "°C": [200, 300, 400], "rev-vdW-DF2_zero_point_change_on_adsorbing_eV": 0.05, "free_energy_of_adsorption_at_10_Pa_eV": {"rev-vdW-DF2": [0.29, 0.57, 0.84], "r²SCAN+rVV10": [0.13, 0.4, 0.68], "optB88-vdW": [0.26, 0.53, 0.81]}, "log10_rate_constant_per_s": {"rev-vdW-DF2": [7.2, 9.0, 10.3], "r²SCAN+rVV10": [5.5, 7.6, 9.1], "optB88-vdW": [6.8, 8.7, 10.1], "range": [1.7, 1.4, 1.2]}, "unbound_at_this_structure_or_too_weakly_bound_for_a_rate_in": ["RPBE"]}, "in_rev-vdW-DF2": {"bonded": "C to 1 Si (×2)", "bonds_to_the_slab_Å": {"C1–Si(s)": [1.95], "C4–Si(s)": [1.98]}, "own_bonds_Å": {"C1–H2": 1.1, "C1–H3": 1.1, "C1–C4": 1.57, "C4–H5": 1.1, "C4–C6": 1.53, "C6–H7": 1.1, "C6–H8": 1.1, "C6–H9": 1.1}, "bader_charge_e": -1.11, "bader_charges_e": {"C1": -0.62, "H2": 0.02, "H3": 0.01, "C4": -0.54, "H5": 0.01, "C6": 0.02, "H7": -0.01, "H8": -0.0, "H9": -0.0}, "work_function_eV": {"clean": 4.74, "with_it": 4.43}, "largest_move_of_a_slab_atom_Å": 0.28, "wavenumbers_cm-1": "63 133 174 253 265 350 432 576 678 826 925 1004 1026 1054 1143 1181 1261 1355 1368 1430 1441 2902 2912 2925 2958 2972 2991", "poses_and_their_eV_above_it_on_the_structures_mesh": [["C to 1 Si (×2)", 0.0], ["C to 1 Si (×2)", 0.02]], "structure_Å": "C1 0.00 0.00 1.79; H2 -0.36 0.76 2.51; H3 1.00 -0.33 2.13; C4 -0.97 -1.23 1.83; H5 -1.97 -0.87 2.13; C6 -0.49 -2.27 2.85; H7 0.47 -2.71 2.53; H8 -0.33 -1.80 3.83; H9 -1.22 -3.08 2.97; Si(s) 0.37 0.87 0.08; Si(s) -1.34 -2.10 0.09"}, "run_times": ["a search for a fragment's poses with the learned potential PET-MAD (117 atoms): 932 s on 16 vCPUs (Intel Xeon).", "relaxations with a learned potential, and not DFT (117 atoms): 22 s on one shared H100.", "rev-vdW-DF2 relaxation of a slab, 3 runs (108 to 117 atoms): 33 to 117 s each on 16 vCPUs (AMD EPYC).", "rev-vdW-DF2 single point on a slab, with a search for lower electronic states, 3 runs (108 to 117 atoms): 26 to 469 s each on 16 vCPUs (AMD EPYC).", "r²SCAN+rVV10 single point on a slab, with a search for lower electronic states, 2 runs (108 to 117 atoms): 128 to 516 s each on 16 vCPUs (AMD EPYC, Intel Xeon).", "optB88-vdW single point on a slab, with a search for lower electronic states, 2 runs (108 to 117 atoms): 47 to 89 s each on 16 vCPUs (AMD EPYC).", "RPBE single point on a slab, with a search for lower electronic states, 2 runs (108 to 117 atoms): 45 to 78 s each on 16 vCPUs (AMD EPYC).", "rev-vdW-DF2 force constants of an adsorbate by finite differences in the DFT code, 2 runs (117 atoms): 548 to 693 s each on 16 vCPUs (AMD EPYC)."]}